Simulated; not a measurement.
{"formula": "IrTe6Br3", "space_group": "R-3c", "property": "effective masses", "method": {"name": "r²SCAN+rVV10 without spin–orbit coupling or phonons, as the bare bands' conductivity masses, averaged over each edge's carriers at 300 K", "program": "The DFT code and BoltzTraP2 26.3.1", "known_error": "In our tests against HSE06 with spin–orbit coupling, r²SCAN's mean masses were 8% off for the electrons of 12 semiconductors and 13% off for the holes of nine, which were mostly too light."}, "notes": ["A carrier's mass is the harmonic mean over directions.", "The distance to the next band is the least at one k-point, among the states within 0.1 eV of the edge.", "Spin–orbit coupling on its heavy atoms can change the masses markedly.", "Spin–orbit coupling splits a degenerate valence top, and can make the holes' density-of-states mass lighter.", "Coordinates of k are in the reciprocal axes of the conventional cell.", "The remaining notes are on the crystal's structure and ground state.", "In our tests on compounds of Rh, Ir, Pd, Pt or Au with oxygen or a halogen, the gap in r²SCAN+rVV10 was typically 30 to 50% narrower than HSE06's, which may itself be too wide.", "With spin–orbit coupling a gap in r²SCAN+rVV10 is usually too narrow, so it needn't be nearer the real one than the gap without."], "caution": "The crystal's structure or ground state is in some doubt; see the notes after the results.", "structure": {"cell": {"a": 14.773, "c": 9.832}, "sites": [["Ir", "6a", 0, 0, 0.25], ["Te", "36f", 0.0746, 0.1715, 0.0951], ["Br", "18e", 0.7296, 0, 0.25]], "relaxed_in": "r²SCAN+rVV10", "starting_structure": "a calculated one from the Materials Project"}, "values": {"electron_mass_mₑ": 0.44, "electron_masses_by_direction_mₑ": {"in the ab plane": 0.76, "along c": 0.24}, "electron_density_of_states_mass_mₑ": 1.1, "effective_density_of_conduction_states_at_300_K_per_cm3": 2.7e+19, "conduction_bottom_at": "zone-boundary point k = (0.5, 0.5, 0)", "distance_to_the_next_conduction_band_eV": 0.12, "hole_mass_mₑ": 1.0, "hole_masses_by_direction_mₑ": {"in the ab plane": 0.97, "along c": 1.2}, "hole_density_of_states_mass_mₑ": 1.6, "effective_density_of_valence_states_at_300_K_per_cm3": 5.2e+19, "valence_top_at": "Γ", "distance_to_the_next_valence_band_eV": 0.0}, "ground_state": {"method": "r²SCAN+rVV10", "program": "dft", "energy_above_hull_meV_per_atom": 0, "magnetic_order": "none"}, "notes_on_the_results": {"notes": ["Two bands meet at the valence top, to within 5 meV.", "The remaining notes are on the crystal's structure and ground state.", "The ground state's band edges weren't searched for again with spin–orbit coupling, so its gap with that may be too wide."]}, "run_times": {"this_property": ["r²SCAN+rVV10 single point with band energies, 6 runs (20 atoms, 3×3×3 k-mesh): from 14 s (bands at 19 k-points) to 80 s (bands at 320 k-points) on 16 vCPUs (AMD EPYC), summing to 5.0 min.", "BoltzTraP2, band interpolation and Boltzmann transport (20 atoms, 9 bands, 624 irreducible k-points): 10 s on 4 vCPUs (Intel Xeon).", "Together these used 81 vCPU-minutes."]}}